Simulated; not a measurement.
{"formula": "Y(OH)3", "space_group": "P6_3/m", "property": "Bader charges", "method": {"name": "r²SCAN, with Bader's analysis of the density", "program": "our DFT code", "known_error": "In our tests on over 100 crystals, our DFT code's and VASP's mean charges of an element differed by 0.01 e in the median, and by about 0.3 e at most, in perchlorates, where our DFT code's match a calculation with all the electrons."}, "notes": ["A Bader charge is not an oxidation state: in a salt it's usually smaller, and in an alloy it also counts how the atoms share the space.", "Our own script averages the atoms' charges, and gives any maximum of the density on a bond between two like atoms of a non-metal or metalloid to those atoms.", "The remaining notes are on the crystal's structure and ground state.", "The gap in r²SCAN is typically 20 to 30% too narrow, by our tests."], "caution": "The crystal's structure or ground state is in some doubt; see the notes after the results.", "structure": {"cell": {"a": 6.28, "c": 3.532}, "sites": [["Y", "2c", "1/3", "2/3", 0.25], ["O", "6h", 0.396, 0.0846, 0.25], ["H", "6h", 0.2767, 0.1381, 0.25]], "relaxed_in": "r²SCAN", "starting_structure": "a measured one from the Crystallography Open Database"}, "values": {"mean_charges_e": {"Y": 2.31, "O": -1.32, "H": 0.55}, "mean_basin_volumes_Å3": {"Y": 11.8, "O": 13.4, "H": 2.8}}, "ground_state": {"method": "r²SCAN", "program": "our DFT code", "energy_above_hull_meV_per_atom": 0, "magnetic_order": "none"}, "notes_on_the_results": {"notes": ["The remaining notes are on the crystal's structure and ground state.", "Learned potentials relaxed some other structures of this formula and put them higher, and DFT didn't calculate them, so one may still be lower."]}, "run_times": {"this_property": ["Our DFT code, r²SCAN single point with Bader charges (14 atoms, 396 k-points): 9 s on 4 vCPUs (AMD EPYC)."]}}